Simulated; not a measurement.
{"step": "SiCl2* → SiCl* + Cl*", "face": "CoSi₂(111)", "about": "Part of a network of reactions for the thermal atomic layer deposition of CoSi2 on itself. The slab was cut from the crystal at rev-vdW-DF2's lattice (a = 5.349 Å), and is 10.7 Å thick, with its lowest 50% of atoms held and Si outermost. In rev-vdW-DF2 it had the lowest surface energy of 18 endings of 9 low-index faces that aren't polar, each in its smallest cell, at chemical potentials midway between those of the film's equilibria with its two neighbouring solids. In rev-vdW-DF2's tests of this slab with Cl, CO and an adatom, a finer k-mesh than the energies' moved an energy of adsorption by up to 0.02 eV (1.6%), a wider cell (where the site was the same) by 0.01 eV (1.2%), and more held layers by 0.09 eV (7.5%), where the percentages are of those energies' mean size.", "method": "Plane-wave PAW DFT in our DFT code. rev-vdW-DF2 made the structures and vibrations, from starts that learned potentials proposed, and r²SCAN+rVV10, optB88-vdW and RPBE are single points on those structures. optB88-vdW is close kin to rev-vdW-DF2, so their agreement shows little, and RPBE has no dispersion, so it binds large fragments too weakly. A star marks what is adsorbed. Each fragment is alone in its cell on a clean face, where a film that grows is crowded and rough. Energies are electronic, with no zero-point energy unless they say so. The slab is Co36Si72, with its lowest 54 atoms held, in a cell of 1.12 nm² by 27.5 Å, with a dipole correction. Its k-mesh is 2×2 shifted for structures and 3×3 shifted for energies, which are extrapolated from a Gaussian smearing of 0.2 eV. Each energy had a search for lower electronic states. rev-vdW-DF2's also tested for a magnet, and the other methods have spin only where it found one. Wavenumbers are with the slab held still, so by the reduced mass the stretch of a bond to one of its atoms is too low, by up to about half where that atom is much the lighter. Reactants and products are each at their lowest found, and apart, from runs that aren't among those timed here. Free molecules and solids were relaxed in rev-vdW-DF2 too, in cells and meshes of their own, and each method has one cutoff for them and the slab. Atoms count as bonded within 1.22 times the sum of their covalent radii plus 0.1 Å, and hollows of different stacking aren't told apart.", "search": "The learned potential PET-MAD began 18 scans and 40 guesses with the bonds half made, and refined the lowest, which it also tried at 24 other places. Another learned potential climbed from 32 copies of the lowest tops. DFT tried 4 of the lowest paths, and a lower one may exist. Moves between sites and conformers are taken to be faster than the step. One calculator jumped between all these structures, which is the likely cause of any warning on its trajectory's energy.", "known_errors": ["Against 15 barriers of small molecules on Ru, Rh, Ir and NiAl, derived from measurements (three are those of functionals that match molecular beams, one of them RPBE), the mean absolute error was 0.41 eV (46% of the mean size) in rev-vdW-DF2, 0.50 (55%) in r²SCAN+rVV10, 0.35 (39%) in optB88-vdW and 0.16 (18%) in RPBE. On average rev-vdW-DF2 put the 7 from the gas 0.56 eV (77%) too low, the 5 splittings on the surface 0.29 eV (31%) too low and the 3 recombinations 0.28 eV (22%) too high. In rev-vdW-DF2, 29 differences between them of over 0.2 eV (0.87 on average) were 58% off, and 86% had the right sign. So rev-vdW-DF2 missed our pass mark (0.2 eV and 25%, with differences under 50% off and 85% right in sign). RPBE met it. Trends between faces are barely tested. No measured case had a halogen, a precursor or a large ligand, or was on Mo or a silicide.", "A random 162 steps were searched again on PET-MAD alone, about three times as hard and from another seed. In rev-vdW-DF2 its top was over 0.1 eV lower (about 14% of a typical barrier) in 24, and that much higher in 11. Only 10 of the lower ones were converged saddles that lead to the products, and those were at most 0.5 eV lower.", "As a test of the program alone, VASP made r²SCAN+rVV10 single points on the same structures for 1099 steps of smaller fragments without spin. Its barriers differed from our DFT code's by a mean 0.004 eV (0.6% of their mean size), and by at most 0.03."], "outcome": "The top is a saddle that was converged on DFT's forces, with a negative curvature along its mode. DFT relaxations from its two sides gave the structures before and after it. Those could stop at 0.05 eV/Å, so either may be a shelf and no true minimum.", "top_above_the_reactants_eV": {"rev-vdW-DF2": 0.71, "r²SCAN+rVV10": 0.8, "optB88-vdW": 0.73, "RPBE": 0.77, "range": "0.09 eV, 12% of their mean size (0.09 eV without RPBE)"}, "top_above_the_free_molecule_eV": {"rev-vdW-DF2": -1.54, "r²SCAN+rVV10": -1.95, "optB88-vdW": -1.46, "RPBE": -0.83, "range": "1.12 eV, 78% of their mean size (0.49 eV without RPBE)", "signs": "agree"}, "reaction_energy_eV": {"rev-vdW-DF2": 0.04, "r²SCAN+rVV10": -0.22, "optB88-vdW": 0.2, "RPBE": -0.05, "range": "0.42 eV, 329% of their mean size (0.42 eV without RPBE)", "signs": "differ"}, "rates": {"about": "By transition-state theory, at kT/h over the highest in free energy of the top and the two sides, with no tunnelling, diffusion or count of equivalent paths. Where two fragments meet, a constant is per site, and is to be multiplied by both coverages. The adsorbate's atoms vibrate harmonically on a rigid slab, with imaginary modes and those under 50 cm⁻¹ raised to that, which understates the entropy of what is loosely bound.", "°C": [200, 300, 400], "forward": {"rev-vdW-DF2_zero_point_change_to_the_top_eV": -0.03, "rev-vdW-DF2_prefactor_over_the_top_at_300_°C_per_s": "4.8e+12", "log10_rate_constant_per_s": {"rev-vdW-DF2": [5.3, 6.7, 7.6], "r²SCAN+rVV10": [4.4, 5.9, 6.9], "optB88-vdW": [5.2, 6.5, 7.5], "RPBE": [4.8, 6.2, 7.2], "range": [0.9, 0.8, 0.7], "range_without_RPBE": [0.9, 0.8, 0.7]}}, "backward": {"rev-vdW-DF2_zero_point_change_to_the_top_eV": -0.02, "rev-vdW-DF2_prefactor_over_the_top_at_300_°C_per_s": "1.1e+13", "log10_rate_constant_per_s": {"rev-vdW-DF2": [6.0, 7.2, 8.1], "r²SCAN+rVV10": [2.3, 4.2, 5.5], "optB88-vdW": [7.6, 8.5, 9.2], "RPBE": [4.5, 6.0, 7.1], "range": [5.3, 4.3, 3.7], "range_without_RPBE": [5.3, 4.3, 3.7]}}, "from_the_gas": {"about": "Of an ideal gas that is trapped at every collision, and then either leaves or takes this step, on 15 sites a nm².", "collisions_per_site_and_s_at_10_Pa": [8100.0, 7400.0, 6800.0], "log10_chance_per_collision": {"rev-vdW-DF2": [0.0, 0.0, 0.0], "r²SCAN+rVV10": [0.0, 0.0, 0.0], "optB88-vdW": [0.0, 0.0, 0.0], "RPBE": [0.0, 0.0, 0.0], "range": [0.0, 0.0, 0.0], "range_without_RPBE": [0.0, 0.0, 0.0]}}}, "in_rev-vdW-DF2": {"apart": {"SiCl2*": "Si to 1 Co and 1 Si", "Cl*": "Cl to 1 Co and 1 Si", "SiCl*": "Si to 3 Co and 4 Si"}, "along_the_path": {"before": {"eV_against_the_top_on_the_structures_mesh": -0.71, "parting_Si2–Cl3_Å": 2.08, "bonded": "Si to 1 Co and 1 Si"}, "top": {"eV_against_the_top_on_the_structures_mesh": 0.0, "parting_Si2–Cl3_Å": 2.74, "bonded": "Si to 1 Co and 2 Si; Cl to 1 Si"}, "after": {"eV_against_the_top_on_the_structures_mesh": -0.21, "parting_Si2–Cl3_Å": 3.94, "bonded": "Si to 1 Co and 2 Si; Cl to 1 Si"}}, "at_the_top": {"bonds_to_the_slab_Å": {"Si2–Co(s)": [2.25], "Si2–Si(s)": [2.41, 2.42], "Cl3–Si(s)": [2.25]}, "own_bonds_Å": {"Cl1–Si2": 2.06}, "bader_charge_e": -0.42, "bader_charges_e": {"Cl1": -0.71, "Si2": 0.93, "Cl3": -0.64}, "work_function_eV": {"clean": 5.15, "with_it": 5.17}, "d_band_centre_of_the_bonded_atoms_when_clean_eV": -1.26, "largest_move_of_a_slab_atom_Å": 0.12, "wavenumbers_cm-1": "102i 59 62 79 118 191 192 241 552", "structure_Å": "Cl1 0.00 0.00 3.34; Si2 0.66 0.37 1.42; Cl3 2.95 1.69 2.12; Co(s) -0.12 -0.07 -0.64; Si(s) 1.88 -1.20 0.06; Si(s) -0.10 2.23 0.07; Si(s) 3.64 2.10 0.02"}}, "notes": ["No barrier was sought between the gas and its adsorbed state."], "run_times": ["a search for a fragment's poses with the learned potential PET-MAD (111 atoms): 645 s on 16 vCPUs (AMD EPYC).", "a search for a step's saddles with the learned potential PET-MAD (111 atoms): 1,411 s on 16 vCPUs (AMD EPYC).", "rev-vdW-DF2 search for a saddle and its ends in our DFT code, with the learned potential PET-MAD choosing the steps, 2 runs (111 atoms): 581 to 1,068 s each on 16 vCPUs (AMD EPYC).", "rev-vdW-DF2 relaxation of a slab in our DFT code (108 atoms): 32 s on 16 vCPUs (AMD EPYC).", "rev-vdW-DF2 single point on a slab in our DFT code, with a search for lower electronic states, 3 runs (108 to 111 atoms): 19 to 372 s each on 16 vCPUs (AMD EPYC).", "r²SCAN+rVV10 single point on a slab in our DFT code, with a search for lower electronic states, 2 runs (108 to 111 atoms): 115 to 296 s each on 16 vCPUs (AMD EPYC).", "optB88-vdW single point on a slab in our DFT code, with a search for lower electronic states, 2 runs (108 to 111 atoms): 45 to 70 s each on 16 vCPUs (AMD EPYC).", "RPBE single point on a slab in our DFT code, with a search for lower electronic states, 2 runs (108 to 111 atoms): 34 to 65 s each on 16 vCPUs (AMD EPYC).", "searches for saddles and their ends with a learned potential, and not DFT (111 atoms): 5 s on one shared H100.", "rev-vdW-DF2 force constants of an adsorbate by finite differences in our DFT code (111 atoms): 393 s on 16 vCPUs (AMD EPYC)."]}